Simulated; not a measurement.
{"formula": "PrCo2B2", "space_group": "I4/mmm", "property": "relaxed structure and formation energy", "method": {"name": "r²SCAN", "program": "our DFT code", "known_error": "On compounds of trivalent lanthanides with 4f in the core in our tests, it missed measured volumes by 1.5% and five formation enthalpies by 0.1 eV per atom on average. Its competing phases and elements may have used one too. Put on one zero, their energies agreed within 0.13 meV per atom in nine of ten, but about one magnetic run in fifty ended in another state."}, "notes": ["A learned potential took the relaxation's first steps, and DFT finished it. No distortion of lower symmetry was looked for, except any that an order of spins or orbitals brings, so the crystal may be unstable against one.", "The hull is built from a list of measured and predicted phases of these elements, in the same method. Most of those were relaxed by a learned potential and then loosely by DFT, which in a few left the potential's cell as it was.", "The states at the Fermi level are averaged over about 0.1 eV.", "The formation energy is relative to double hcp Pr, ferromagnetic fcc Co (lower in r²SCAN than its usual form) and α-rhombohedral B.", "Pr is calculated as trivalent, with its 4f electrons held in the core, so their moment and levels are left out. Its PAW file is pslibrary's, regenerated with an added f projector that was set by agreement with VASP.", "Holding 4f in the core leaves false steps in formation energy from one lanthanide to the next. The energy above the hull mostly cancels these steps. r²SCAN puts the magnetic metals Cr, Fe and Co too low in energy beside many of their compounds, so one that has been made can seem unstable, most of all where that element is among its competing phases. In our tests, the formation energies of CoSb, Co₂P, Zr₂Co, HfCo₂, FeGe, FeSi and Cr₃Si lay about 0.1 to 0.2 eV per atom above measured ones, but those of Pt's alloys with Cr or Fe (CrPt₃, FePt, FePt₃ and Fe₃Pt) lay about as far below. A frozen 4f shell overstates the lanthanides' contraction. In our r²SCAN tests against measured cells, insulators' volumes were typically 2% too large with Pr or Nd and 1 to 2% too small with Dy to Tm, against 0.5% too large with Y, La or Lu."], "values": {"formation_energy_eV_per_atom": -0.438, "energy_above_hull_meV_per_atom": 0, "band_gap_eV": 0.0, "states_at_fermi_level_per_eV_per_atom": 0.38, "unenhanced_sommerfeld_coefficient_mJ_per_K2_per_mol_of_atoms": 0.89, "density_g_per_cm3": 7.23, "volume_Å3_per_atom": 12.87, "magnetic_order_without_4f_moments": "none", "dimensions_of_bonding": 3, "is_polar": false, "nearest_neighbours_Å": {"Co–B": 1.97, "Pr–B": 3.04}, "neighbours": {"Pr": "10 B (8 at 3.04 and 2 at 3.36 Å), 8 Co at 3.09 Å and 4 Pr at 3.57 Å", "Co": "4 B at 1.97 Å, 4 Co at 2.52 Å and 4 Pr at 3.09 Å", "B": "4 Co at 1.97 Å and 4 Pr at 3.04 Å"}, "lowest_mixture_of_other_formulas": [{"formula": "Pr2Co5B4", "space_group": "Fmmm", "share_of_atoms": 0.761, "formation_energy_eV_per_atom": -0.346, "structure_is_from": "Alexandria"}, {"formula": "PrCoB", "space_group": "P4/nmm", "share_of_atoms": 0.139, "formation_energy_eV_per_atom": -0.364, "structure_is_from": "Alexandria"}, {"formula": "Pr2CoB10", "space_group": "Pbam", "share_of_atoms": 0.1, "formation_energy_eV_per_atom": -0.579, "structure_is_from": "Alexandria"}], "energy_above_that_mixture_meV_per_atom": -66}, "structure": {"cell": {"a": 3.57, "c": 10.1}, "sites": [["Pr", "2a", 0, 0, 0], ["Co", "4d", 0, 0.5, 0.25], ["B", "4e", 0, 0, 0.3331]], "relaxed_in": "r²SCAN", "before_relaxation": {"source": "a calculated one from the Materials Project", "space_group": "I4/mmm", "cell": {"a": 3.573, "c": 10.07}, "sites": [["Pr", "2a", 0, 0, 0], ["Co", "4d", 0, 0.5, 0.25], ["B", "4e", 0, 0, 0.3335]]}}, "notes_on_the_results": {"notes": ["Learned potentials relaxed some other structures of this formula and put them higher, and DFT didn't calculate them, so one may still be lower. The nearest are in space groups Fddd and P2_1/c, and are estimated to lie about 45 and 45 meV per atom higher.", "The relaxed crystal is itself among the listed phases, one from the Materials Project, and the Materials Project or the COD lists a sample in its space group.", "No lower state came from starting with parallel or opposed spins."]}, "run_times": {"relaxation_and_ground_state": ["Our DFT code, r²SCAN single point, 10 runs: from 5 s (5 atoms, 512 k-points, light settings) to 15 s (10 atoms, 256 k-points, spin-polarised, light settings) on 4 vCPUs (AMD EPYC), summing to 94 s.", "Our DFT code, r²SCAN relaxation (5 atoms, 576 k-points, 6 steps): 13 s on 4 vCPUs (AMD EPYC).", "Our DFT code, r²SCAN single point with band energies (5 atoms, 800 k-points, bands at 278 k-points): 12 s on 4 vCPUs (AMD EPYC).", "Together these used 7.9 vCPU-minutes."]}}